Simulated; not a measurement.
{"material": "amorphous SiO₂/largely crystalline HfO₂ with an oxide layer of 75% Gd and 25% Dy", "family": "dipole layers between amorphous silica and largely crystalline hafnia", "design": {"dopant": "Dy", "codopant": "Gd", "share": 75}, "added_cations_1e14_per_cm2": {"Dy": 1.81, "Gd": 5.44}, "method": "Learned potentials made this structure. NEP89 quenched the two films, and PET-MAD relaxed them, and then, with every mass set to 25 u, melted the middle of the stack at 5000 K, held it at 3200 K for 4.5 ps, cooled it to 1400 K in 9 ps and then to 100 K, and relaxed it. r²SCAN in VASP at 420 eV (PAW, Γ point, dipole correction) then relaxed it for up to 12 steps, towards 0.12 eV/Å. Atoms tagged 0 stayed where the potentials put them, and those tagged 2 moved as one body. A threshold shift is the vacuum step of a blank, which is the same stack with a layer of HfO₂, less this stack's. The learned potential is poor for open 4f shells, so it melted Y in place of Dy, and only the DFT relaxation tells the two apart. There Dy is trivalent, with its 4f electrons held in the core, so their levels are left out of the gap. The learned potential is poor for open 4f shells, so it melted Y in place of Gd, and only the DFT relaxation tells the two apart. There Gd is trivalent, with its 4f electrons held in the core, so their levels are left out of the gap. Our DFT code has no PAW file of Eu, Gd or Yb with 4f in the core, so VASP calculated these cells. The undoped ones are our DFT code's.", "check_against_measurements": "This method missed its check: for six elements, differences between mean shifts were 0.32 V off, where 0.25 was allowed and predicting no change gives 0.44. That supports a large change's direction, and not its size. The other quantities are unchecked. Measured with Dy alone, in other stacks: about −0.25 V from a 1 nm cap, of which an unknown share reached the interface (Van Elshocht et al., Journal of Vacuum Science and Technology B 27, 209, 2009). Measured with Gd alone, in other stacks: about −0.35 V from a cap of unknown dose, though +0.11 V without the gate's silicon overlayer (Caraveo-Frescas et al., Applied Physics Letters, 2012).", "limits": "There is no silicon channel, gate metal or fixed charge, and the layer was put at the interface by hand. The potentials have no explicit long-range electrostatics. PET-MAD's energies favour large dipoles more than r²SCAN's do, so it probably exaggerates differences between layers. The slab's free faces can set its gap. The melt's height is fixed by an assumed volume for each oxide, which the added thickness mostly repeats.", "note": "This is one small glass. Its step scatters from glass to glass by 0.6 to 1.2 V, depending on the layer, so only the mean of many is a prediction. A state's shares are of its weight inside VASP's PAW spheres, and another division would give other shares.", "caution": "Some of these results are doubtful; see the notes after them.", "zero_of_the_shifts": "The blank only adds HfO₂ to HfO₂, which should shift nothing, yet its vacuum step lies 0.26 ± 0.05 V from that of the stack with no layer, for an unknown cause. So the zero of these shifts is unsure by about that much, and those from the blank were mostly more negative than the measured ones.", "threshold_shift_of_all_cells_V": {"mean": -0.475, "standard_error": 0.069, "cells": 128, "mean_from_the_stack_with_no_layer": -0.21}, "r2SCAN": {"vacuum_step_hafnia_less_silica_eV": -2.055, "slab_gap_eV": 3.861, "highest_filled_state_shares": {"Si": 0.01, "O": 0.96, "Hf": 0.0, "Dy": 0.0, "Gd": 0.03}, "lowest_empty_state_shares": {"Si": 0.0, "O": 0.12, "Hf": 0.87, "Dy": 0.0, "Gd": 0.01}, "threshold_shift_V": 0.637, "largest_force_left_eV_per_angstrom": 0.05, "dopants": {"Dy": {"effective_coordination_number": 4.48, "oxygen_bond_angstrom": 2.191, "share_of_its_oxygens_on_Si": 0.56, "share_of_its_oxygens_on_Hf": 0.56}, "Gd": {"effective_coordination_number": 5.33, "oxygen_bond_angstrom": 2.289, "share_of_its_oxygens_on_Si": 0.61, "share_of_its_oxygens_on_Hf": 0.52}}, "Si_O_Si_bridges": 39, "oxygens_on_one_Si": 18, "O_O_bonds": 0}, "structure_from_the_learned_potentials": {"cell_angstrom": [10.5, 10.5, 29.0], "elements": "Si O O Si Si Si Si O O Si Si O Si O O O O O O Si O O Si O O O O Si O Si O Si O O O O O O Si O O O Si O Si O Si Si O Si O Si Si O O Si O O O O O O O Si O Si O O O O O O O O O Hf Hf Hf O O O Hf O Hf O Hf O Hf Hf Hf O O O Hf O O Hf Hf O O Hf Hf O O O Hf O O Hf O O Hf O O O O O Hf Hf O O Hf O O Hf O O Hf Hf O O O O O O O O O O O Hf O O O Dy Gd O Gd Gd O O O O Gd O Dy O O Gd O O O Gd O", "tags": "00011000001101010111011001100101111101110100111110001101111001001010101012121222221222212211211211212121112211121121212211221222211121121121112211111111111111111111", "positions_angstrom": [[0.76, 0.581, 5.731], [4.452, 4.374, 7.897], [8.65, 3.185, 6.62], [2.924, 8.727, 11.388], [9.588, 3.882, 10.391], [4.683, 7.5, 6.43], [5.706, 1.906, 5.824], [0.191, 9.733, 6.438], [2.17, 0.05, 5.079], [8.631, 1.666, 6.031], [6.875, 7.162, 10.72], [3.363, 7.611, 10.33], [9.533, 9.768, 7.58], [2.968, 2.39, 13.355], [4.379, 6.017, 5.818], [1.36, 8.399, 16.561], [1.183, 1.844, 6.656], [1.518, 9.416, 10.932], [0.066, 2.578, 10.806], [5.465, 5.118, 12.581], [5.341, 3.475, 5.559], [5.582, 9.967, 9.12], [10.196, 1.586, 12.107], [3.704, 10.429, 7.334], [3.813, 7.754, 7.786], [2.672, 7.999, 12.813], [10.173, 5.162, 11.47], [9.352, 4.511, 7.224], [2.787, 3.875, 5.92], [1.858, 1.548, 14.101], [4.206, 8.718, 5.44], [6.59, 0.884, 15.143], [10.12, 9.938, 9.091], [0.952, 0.854, 12.886], [9.8, 10.347, 17.901], [6.51, 8.721, 11.183], [7.197, 1.58, 5.281], [5.837, 6.126, 11.35], [3.196, 4.374, 8.973], [8.1, 3.587, 10.816], [8.646, 0.603, 7.274], [3.576, 4.131, 10.474], [1.56, 3.396, 6.868], [2.054, 3.38, 8.413], [2.758, 7.308, 8.849], [2.335, 0.318, 15.1], [9.821, 6.777, 11.6], [3.094, 6.64, 13.757], [10.264, 7.534, 10.256], [7.62, 7.162, 7.579], [9.89, 1.242, 5.038], [4.726, 0.668, 8.364], [5.56, 10.006, 10.737], [9.529, 2.669, 13.127], [8.622, 8.436, 7.576], [0.574, 8.83, 9.739], [7.152, 6.948, 9.151], [3.913, 1.409, 9.495], [4.095, 9.822, 11.492], [9.582, 4.357, 8.82], [0.354, 4.46, 6.589], [1.493, 8.257, 8.56], [4.675, 0.869, 5.104], [4.265, 4.461, 6.273], [8.201, 7.012, 11.664], [3.661, 10.243, 5.708], [2.379, 5.781, 8.776], [8.454, 5.859, 6.995], [10.265, 7.618, 12.896], [5.608, 1.663, 7.441], [5.988, 0.928, 11.311], [6.298, 7.531, 6.692], [9.489, 7.667, 17.867], [6.571, 1.606, 23.96], [7.975, 7.872, 14.855], [5.133, 1.605, 22.434], [3.423, 10.184, 19.888], [10.388, 5.1, 22.43], [6.245, 10.354, 22.147], [9.016, 5.099, 23.898], [3.719, 6.86, 21.955], [10.383, 1.604, 22.431], [5.203, 1.019, 16.014], [5.13, 8.606, 22.44], [3.717, 10.358, 21.952], [7.718, 10.353, 23.532], [8.977, 3.345, 21.947], [3.446, 6.643, 19.856], [7.721, 6.852, 23.532], [7.721, 3.35, 23.53], [10.406, 1.571, 20.37], [5.499, 3.508, 18.562], [3.759, 8.61, 23.912], [7.365, 4.159, 15.454], [8.171, 4.906, 19.136], [8.971, 6.855, 21.947], [0.774, 8.9, 18.296], [9.031, 0.163, 19.823], [1.319, 8.605, 23.959], [10.318, 5.233, 20.328], [2.468, 6.855, 23.536], [9.539, 3.388, 19.661], [6.254, 3.353, 22.139], [7.214, 10.06, 19.205], [7.644, 2.953, 16.957], [3.81, 3.38, 19.61], [1.004, 3.352, 22.139], [6.576, 5.101, 23.96], [3.34, 0.744, 16.896], [4.985, 5.166, 20.34], [6.898, 2.378, 14.501], [2.47, 3.352, 23.533], [0.95, 2.525, 15.044], [9.763, 9.738, 14.887], [0.997, 6.854, 22.146], [4.727, 8.65, 20.359], [0.995, 10.356, 22.146], [9.106, 6.761, 19.712], [2.466, 10.356, 23.536], [9.011, 8.604, 23.902], [4.764, 6.869, 18.33], [5.974, 8.59, 18.722], [3.761, 1.605, 23.908], [3.726, 3.351, 21.951], [6.296, 5.341, 18.665], [6.246, 6.855, 22.148], [1.324, 5.102, 23.959], [10.382, 8.605, 22.432], [5.137, 5.102, 22.435], [6.74, 10.367, 13.918], [5.616, 3.572, 12.235], [10.021, 8.676, 20.205], [8.967, 10.355, 21.945], [6.521, 5.542, 16.669], [4.492, 1.475, 20.229], [6.571, 8.604, 23.962], [8.066, 1.944, 19.498], [7.73, 0.486, 16.295], [1.318, 1.608, 23.961], [4.583, 10.172, 18.194], [8.598, 9.006, 16.416], [2.257, 8.291, 19.611], [3.765, 5.103, 23.904], [9.011, 1.599, 23.905], [0.34, 4.351, 13.892], [1.133, 8.693, 14.507], [3.272, 2.379, 17.876], [9.664, 2.043, 16.419], [7.391, 2.214, 12.28], [6.374, 5.392, 13.934], [3.901, 7.392, 14.909], [9.262, 4.373, 15.264], [2.045, 0.062, 18.409], [6.411, 1.529, 18.176], [2.57, 4.96, 19.446], [5.963, 7.189, 15.365], [1.656, 6.107, 14.22], [9.038, 0.476, 11.879], [8.406, 9.132, 13.1], [3.931, 5.53, 12.961], [10.42, 3.081, 18.005], [7.147, 7.16, 19.504], [4.003, 2.295, 11.41], [6.632, 8.607, 16.871]]}, "structure_after_r2SCAN": {"cell_angstrom": [10.5, 10.5, 29.0], "elements": "Si O O Si Si Si Si O O Si Si O Si O O O O O O Si O O Si O O O O Si O Si O Si O O O O O O Si O O O Si O Si O Si Si O Si O Si Si O O Si O O O O O O O Si O Si O O O O O O O O O Hf Hf Hf O O O Hf O Hf O Hf O Hf Hf Hf O O O Hf O O Hf Hf O O Hf Hf O O O Hf O O Hf O O Hf O O O O O Hf Hf O O Hf O O Hf O O Hf Hf O O O O O O O O O O O Hf O O O Dy Gd O Gd Gd O O O O Gd O Dy O O Gd O O O Gd O", "tags": "00011000001101010111011001100101111101110100111110001101111001001010101012121222221222212211211211212121112211121121212211221222211121121121112211111111111111111111", "positions_angstrom": [[0.76, 0.581, 5.731], [4.452, 4.374, 7.897], [8.65, 3.185, 6.62], [2.924, 8.764, 11.375], [9.609, 3.975, 10.411], [4.683, 7.5, 6.43], [5.706, 1.906, 5.824], [0.191, 9.733, 6.438], [2.17, 0.05, 5.079], [8.631, 1.666, 6.031], [6.89, 7.204, 10.721], [3.311, 7.623, 10.324], [9.533, 9.768, 7.58], [3.006, 2.488, 13.444], [4.379, 6.017, 5.818], [1.246, 8.541, 16.648], [1.183, 1.844, 6.656], [1.554, 9.516, 10.906], [0.073, 2.668, 10.837], [5.426, 5.224, 12.606], [5.341, 3.475, 5.559], [5.605, 9.987, 9.12], [10.211, 1.688, 12.14], [3.704, 10.429, 7.334], [3.813, 7.754, 7.786], [2.617, 8.063, 12.8], [10.224, 5.249, 11.485], [9.352, 4.511, 7.224], [2.787, 3.875, 5.92], [1.847, 1.687, 14.153], [4.206, 8.718, 5.44], [6.508, 1.014, 15.17], [10.112, 9.981, 9.087], [0.974, 0.975, 12.925], [9.712, 10.558, 17.943], [6.566, 8.778, 11.177], [7.197, 1.58, 5.281], [5.811, 6.225, 11.376], [3.18, 4.4, 8.958], [8.119, 3.754, 10.887], [8.646, 0.603, 7.274], [3.538, 4.191, 10.473], [1.56, 3.396, 6.868], [2.054, 3.38, 8.413], [2.734, 7.324, 8.832], [2.276, 0.448, 15.167], [9.835, 6.854, 11.633], [3.051, 6.751, 13.785], [10.292, 7.628, 10.31], [7.62, 7.162, 7.579], [9.89, 1.242, 5.038], [4.726, 0.668, 8.364], [5.585, 10.047, 10.737], [9.547, 2.766, 13.168], [8.622, 8.436, 7.576], [0.595, 8.904, 9.739], [7.154, 6.961, 9.155], [3.916, 1.393, 9.512], [4.143, 9.804, 11.507], [9.582, 4.357, 8.82], [0.354, 4.46, 6.589], [1.48, 8.29, 8.553], [4.675, 0.869, 5.104], [4.265, 4.461, 6.273], [8.21, 7.034, 11.663], [3.661, 10.243, 5.708], [2.353, 5.797, 8.733], [8.454, 5.859, 6.995], [10.231, 7.686, 12.953], [5.608, 1.663, 7.441], [6.013, 0.97, 11.311], [6.298, 7.531, 6.692], [9.379, 7.878, 17.921], [6.411, 1.843, 23.968], [7.929, 8.005, 14.911], [4.972, 1.842, 22.442], [3.316, 10.394, 19.904], [10.228, 5.337, 22.438], [6.085, 10.591, 22.155], [8.855, 5.336, 23.906], [3.559, 7.097, 21.962], [10.223, 1.841, 22.439], [5.111, 1.169, 16.021], [4.97, 8.843, 22.448], [3.557, 10.595, 21.959], [7.558, 10.59, 23.54], [8.817, 3.582, 21.954], [3.342, 6.869, 19.863], [7.561, 7.089, 23.54], [7.561, 3.586, 23.538], [10.263, 1.803, 20.396], [5.41, 3.762, 18.634], [3.599, 8.847, 23.92], [7.276, 4.3, 15.491], [8.045, 5.139, 19.145], [8.811, 7.092, 21.955], [0.667, 9.117, 18.351], [8.912, 0.385, 19.845], [1.159, 8.842, 23.967], [10.169, 5.451, 20.352], [2.308, 7.092, 23.544], [9.385, 3.61, 19.672], [6.094, 3.59, 22.146], [7.114, 10.251, 19.243], [7.536, 3.109, 16.994], [3.705, 3.618, 19.624], [0.844, 3.589, 22.147], [6.416, 5.338, 23.968], [3.262, 0.941, 16.927], [4.855, 5.418, 20.366], [6.862, 2.509, 14.546], [2.31, 3.589, 23.541], [0.929, 2.671, 15.084], [9.703, 9.881, 14.934], [0.837, 7.091, 22.154], [4.619, 8.881, 20.377], [0.835, 10.592, 22.153], [8.964, 6.978, 19.742], [2.306, 10.593, 23.544], [8.851, 8.842, 23.91], [4.663, 7.098, 18.352], [5.868, 8.812, 18.737], [3.601, 1.842, 23.916], [3.566, 3.588, 21.958], [6.177, 5.588, 18.684], [6.086, 7.092, 22.156], [1.164, 5.339, 23.967], [10.222, 8.842, 22.44], [4.977, 5.339, 22.443], [6.669, 10.479, 13.957], [5.585, 3.676, 12.258], [9.911, 8.901, 20.238], [8.807, 10.592, 21.953], [6.426, 5.696, 16.694], [4.377, 1.708, 20.256], [6.411, 8.841, 23.97], [7.938, 2.151, 19.55], [7.639, 0.619, 16.328], [1.158, 1.845, 23.968], [4.484, 10.372, 18.223], [8.519, 9.168, 16.439], [2.165, 8.528, 19.644], [3.604, 5.34, 23.912], [8.851, 1.836, 23.913], [0.285, 4.491, 13.962], [1.112, 8.829, 14.56], [3.262, 2.576, 17.899], [9.57, 2.169, 16.432], [7.38, 2.321, 12.302], [6.334, 5.516, 13.962], [3.843, 7.561, 14.915], [9.169, 4.479, 15.279], [1.953, 0.272, 18.417], [6.254, 1.739, 18.226], [2.482, 5.192, 19.441], [5.905, 7.337, 15.393], [1.631, 6.211, 14.293], [9.066, 0.568, 11.91], [8.353, 9.225, 13.094], [3.901, 5.641, 13.004], [10.282, 3.265, 18.042], [7.024, 7.382, 19.535], [3.973, 2.348, 11.429], [6.561, 8.75, 16.907]]}, "notes_on_the_results": {"known_limit": "Where our DFT code holds a lanthanide's 4f shell in the core, it uses pslibrary's PAW files with an added f projector. That projector was set by agreement with VASP, so a repeat in VASP isn't wholly independent. "}, "run_times": ["melt and quench of 2 cells with the learned potential PET-MAD, 64 runs (164 atoms): 1,963 to 4,196 s each on 4 vCPUs (AMD EPYC, Intel Xeon).", "r²SCAN relaxation in VASP, 128 runs (164 atoms): 984 to 3,728 s each on 16 vCPUs (AMD EPYC, Intel Xeon).", "HSE06 single point in VASP, 4 runs (164 atoms): 1,331 to 1,927 s each on 16 vCPUs (AMD EPYC, Intel Xeon)."]}